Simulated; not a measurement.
{"formula": "V3Si2O8", "space_group": "Pc", "property": "piezoelectric response", "method": {"name": "r²SCAN+U (U = 1 eV on V), from the Berry phases and stresses of strained cells, the Born charges and the vibrations at Γ, at 0 K, with those charges from Berry phases, and with the electronic permittivity in HSE06, in its magnetic order and averaged over that order's domains", "program": "dft", "known_error": "In our tests of r²SCAN on three crystals like wurtzite, d₃₃ was 2 to 20% from the measured one, and a soft crystal's coefficients, or those whose electrons' and atoms' parts largely cancel, can be much further off; none of those tests was on a magnet."}, "notes": ["Perturbation theory here doesn't take r²SCAN with spin, so the electronic permittivity, on which k² and g rest in part, is HSE06's. In our tests HSE06's electronic permittivity was 5% below the measured one in MnO, and 7 to 25% below PBEsol+U's in four oxides.", "The coefficients are the independent ones of one structural domain, in Voigt's notation, with x along a and y in the plane of a and b. e is for a held strain, and d for a free crystal. Both change sign in the inverted crystal.", "The remaining notes are on the crystal's structure and ground state.", "In our tests on oxides, the gap in r²SCAN with a U missed measured ones by 0.5 eV on average, and was about as often too wide as too narrow.", "r²SCAN+U can choose the wrong magnetic order, or give one to a crystal that really has none.", "With a U, an order of the d orbitals can distort a crystal far more than it really does."], "structure": {"cell": {"a": 6.258, "b": 8.033, "c": 5.877, "beta": 117.11}, "sites": [["V", "2a", 0, 0.0003, 0], ["V", "2a", 0.2698, 0.2537, 0.3781], ["V", "2a", 0.5235, 0.4975, 0.2573], ["Si", "2a", 0.012, 0.3614, 0.7508], ["Si", "2a", 0.5136, 0.135, 0.0011], ["O", "2a", 0.0246, 0.2456, 0.5284], ["O", "2a", 0.0277, 0.2455, 0.9855], ["O", "2a", 0.2493, 0.4912, 0.867], ["O", "2a", 0.275, 0.0038, 0.8875], ["O", "2a", 0.5043, 0.2501, 0.7708], ["O", "2a", 0.5088, 0.2478, 0.228], ["O", "2a", 0.7586, 0.022, 0.1228], ["O", "2a", 0.7694, 0.4737, 0.6337]], "relaxed_in": "r²SCAN+U (U = 1 eV on V)", "starting_structure": "a calculated one from the Alexandria database"}, "values": {"largest_longitudinal_e_C_per_m2": 1.26, "largest_longitudinal_d_pC_per_N": 6.2, "largest_shear_d_pC_per_N": 11.8, "size_of_hydrostatic_d_pC_per_N": 0.3, "largest_longitudinal_g_mV_m_per_N": 28.7, "largest_thickness_coupling_k2_percent": 2.1, "largest_shear_thickness_coupling_k2_percent": 4.5, "largest_clamped_film_e31f_C_per_m2": 1.16, "largest_harvesting_figure_GPa": 8.4, "e_C_per_m2": {"e11": -1.16, "e12": 0.46, "e13": 0.45, "e15": -0.63, "e24": -0.22, "e26": -0.17, "e31": 0.24, "e32": -0.04, "e33": -0.07, "e35": 0.18}, "d_pC_per_N": {"d11": -5.5, "d12": 2.4, "d13": 3.4, "d15": -7.6, "d24": -2.7, "d26": -2.1, "d31": 1.1, "d32": -0.3, "d33": -0.7, "d35": 2.1}, "elastic_constants_GPa": {"C11": 344, "C12": 123, "C13": 126, "C22": 341, "C23": 99.1, "C33": 303, "C44": 93.0, "C55": 92.3, "C66": 99.9, "C15": -1.2, "C25": 2.9, "C35": 17.2, "C46": -14.6}}, "ground_state": {"method": "r²SCAN+U", "program": "dft", "energy_above_hull_meV_per_atom": 26, "magnetic_order": "antiferromagnetic"}, "notes_on_the_results": {"notes": ["The longitudinal e is largest in size along (x, y, z) = (0.98, 0.00, 0.19), at −1.26 C/m². Of that, −0.05 comes from the electrons with the atoms held, and −1.21 from the atoms' shifts, to which the vibration at 125 cm⁻¹ (58% V, 31% O and 12% Si, by kinetic energy) gives −1.09.", "A plate's most nearly longitudinal thickness vibration has a coupling k² of up to 2.1%, with the plate's normal along (x, y, z) = (0.96, 0.00, 0.28). Along it, the static permittivity with the cell held is 23.7, and the stiffness against stretching is 339 GPa. A shear thickness vibration's k² is up to 4.5%, with the normal along (x, y, z) = (−0.91, 0.00, 0.42). Its motion is along (x, y, z) = (0.35, 0.00, 0.94), with an e of 0.99 C/m² in size and a stiffness at zero field of 85.8 GPa. The static permittivity along that normal is 27.5.", "In a film that its substrate holds in the plane, the transverse coefficient e₃₁,f, which is the charge on its faces for a stretch in the plane, is up to 1.16 C/m² in size, with the film's normal along (x, y, z) = (−0.58, 0.00, 0.82). With that normal, e₃₁,f is +1.16 C/m² for a stretch along (x, y, z) = (0.82, 0.00, 0.58), against −0.18 for one across that. Of the +1.16, +0.03 comes from the electrons with the atoms held, and +1.13 from the atoms' shifts, to which the vibration at 125 cm⁻¹ (58% V, 31% O and 12% Si, by kinetic energy) gives +0.84. The harvesting figure e₃₁,f²/ε is up to 8.4 GPa, with the normal along (x, y, z) = (−0.48, 0.00, 0.88), where e₃₁,f is 1.11 C/m² in size and the film's relative permittivity is 16.6.", "In size, the largest longitudinal d is 6.2 pC/N, along (x, y, z) = (0.98, 0.00, 0.22). The largest voltage coefficient g of a plate with electrodes on its faces, which is d over the free crystal's permittivity, both along its normal, is 28.7 mV m/N, along (x, y, z) = (0.92, 0.00, 0.40). The largest shear coefficient of any cut is 11.8 pC/N in size, with the field along (x, y, z) = (−0.93, 0.00, 0.38), and the shear in a plane that contains the field. The hydrostatic coefficient, which is the polarisation that an equal pressure on all sides gives, is 0.3 pC/N in size.", "For comparison, the crystal was relaxed again and calculated wholly in PBEsol, with a U of 2.4 eV on V. Its volume there is 0.4% smaller. Its gap on the k-mesh is then 0.65 eV. That gives a largest longitudinal e of 1.00 C/m² and d of 5.8 pC/N. That relaxation, and any run in PBEsol with phonons or Berry phases, count in this record's times, but not in its values.", "The remaining notes are on the crystal's structure and ground state.", "The crystal's relaxation began in space group Cmce with 26 atoms in the primitive cell, and didn't keep that symmetry."]}, "run_times": {"this_property": ["r²SCAN+U finite-difference Γ-point phonons with their ground state (26 atoms, 168 k-points, spin-polarised): 1.8 h on 16 vCPUs (AMD EPYC).", "r²SCAN+U single point with Berry-phase polarisation, 170 runs (26 atoms, spin-polarised): from 68 s (210 k-points) to 3.2 min (384 k-points) on 16 vCPUs (AMD EPYC), summing to 4.3 h.", "HSE06 single point (26 atoms, 48 k-points, spin-polarised): 36 min on 16 vCPUs (AMD EPYC).", "HSE06 DFPT permittivity and Born charges with their ground state (26 atoms, 48 k-points, further k-points of its own for the field's response, spin-polarised): 15 min on 32 vCPUs (AMD EPYC).", "PBEsol+U single point, 3 runs (26 atoms, spin-polarised): from 31 s (48 k-points) to 3.1 min (192 k-points) on 4 vCPUs, summing to 4.3 min.", "PBEsol+U search for the lowest filling of the orbitals (26 atoms, 12 k-points, spin-polarised, light settings): 82 s on 4 vCPUs (Intel Xeon 6975P-C).", "PBEsol+U relaxation (26 atoms, 80 k-points, spin-polarised, 10 steps): 6.8 min on 4 vCPUs (Intel Xeon Platinum 8488C).", "PBEsol+U relaxation (26 atoms, 144 k-points, spin-polarised, 2 steps): 5 s on one H100 GPU.", "PBEsol+U single point with band energies (26 atoms, 144 k-points, bands at 276 k-points, spin-polarised): 2.1 min on 16 vCPUs (AMD EPYC).", "PBEsol+U single point with band energies, 2 runs (26 atoms, 144 k-points, spin-polarised): 76 s (bands at 15 k-points) and 1.7 min (bands at 53 k-points) on 4 vCPUs.", "PBEsol+U DFPT Γ-point phonons, permittivity and Born charges with their ground state (26 atoms, 144 k-points, further k-points of its own for the field's response, spin-polarised): 22 min on 16 vCPUs (AMD EPYC).", "PBEsol+U single point with Berry-phase polarisation, 9 runs (26 atoms, 384 k-points, spin-polarised): 99 s to 2.1 min each on 16 vCPUs (AMD EPYC), summing to 17 min.", "Together these used 127 vCPU-hours and 5 s of an H100."]}}